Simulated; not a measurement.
{"formula": "Ca5Cu2Zn", "space_group": "I4/mcm", "property": "Bader charges", "method": {"name": "r²SCAN, with Bader's analysis of the density", "program": "our DFT code", "known_error": "In our tests on over 100 crystals, our DFT code's and VASP's mean charges of an element differed by 0.01 e in the median, and by about 0.3 e at most, in perchlorates, where our DFT code's match a calculation with all the electrons."}, "notes": ["A Bader charge is not an oxidation state: in a salt it's usually smaller, and in an alloy it also counts how the atoms share the space.", "Our own script averages the atoms' charges, and gives any maximum of the density on a bond between two like atoms of a non-metal or metalloid to those atoms.", "Electrons between the atoms, as in an electride, count as an atom's unless the density has a maximum there."], "structure": {"cell": {"a": 7.781, "c": 14.647}, "sites": [["Ca", "4c", 0, 0, 0], ["Ca", "16l", 0.171, 0.671, 0.1419], ["Cu", "8h", 0.389, 0.889, 0], ["Zn", "4a", 0, 0, 0.25]], "relaxed_in": "r²SCAN", "starting_structure": "a calculated one from the Alexandria database"}, "values": {"mean_charges_e": {"Ca": 1.22, "Cu": -1.73, "Zn": -2.63}, "mean_basin_volumes_Å3": {"Ca": 18.0, "Cu": 36.6, "Zn": 58.5}}, "ground_state": {"method": "r²SCAN", "program": "our DFT code", "energy_above_hull_meV_per_atom": 3, "magnetic_order": "none"}, "run_times": {"this_property": ["Our DFT code, r²SCAN single point with Bader charges (16 atoms, 200 k-points): 40 s on 4 vCPUs (AMD EPYC)."]}}